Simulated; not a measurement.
{"formula": "ScIrO4", "space_group": "P2_1/c", "property": "band gap", "method": {"name": "HSE06, without phonons or spin–orbit coupling", "program": "The DFT code (and the DFT code for the ground state's spin–orbit coupling)", "known_error": "In our one test on a magnet of a 4d or 5d metal HSE06's gap was about 2 eV wider than the measured one, and in 44 magnetic insulators of 3d metals it missed by 0.7 eV on average."}, "notes": ["HSE06's band edges were sought on its k-mesh, at points where the ground state's bands lie at or near their edges, and where its own levels pointed to a narrower gap. So a place that symmetry doesn't fix is usually taken from those bands, and is only rough.", "HSE06 with spin–orbit coupling isn't set up here for magnets.", "Spin–orbit coupling, which is left out, may change this gap.", "An atomic sphere holds only a third to three quarters of a 4d or 5d ion's spin.", "Coordinates of k are in the reciprocal axes of the conventional cell.", "The remaining notes are on the crystal's structure and ground state.", "The ground state's two gaps alone don't show whether spin–orbit coupling has inverted the bands.", "The magnetic orders were compared without spin–orbit coupling, which is strong on Ir, and can change which is lowest.", "r²SCAN can choose the wrong magnetic order, or give one to a crystal that really has none."], "caution": "Some of these results are doubtful; see the notes after them.", "structure": {"cell": {"a": 7.371, "b": 5.149, "c": 7.178, "beta": 100.23}, "sites": [["Sc", "4e", 0.1594, 0.241, 0.3578], ["Ir", "4e", 0.333, 0.7429, 0.1952], ["O", "4e", 0.0955, 0.5668, 0.1904], ["O", "4e", 0.2017, 0.0574, 0.1034], ["O", "4e", 0.3247, 0.5992, 0.9416], ["O", "4e", 0.4339, 0.0917, 0.8088]], "relaxed_in": "r²SCAN", "starting_structure": "a calculated one from the Alexandria database"}, "values": {"band_gap_eV": 1.2, "gap_type": "indirect", "valence_top_at": "near k = (0.42, 0.25, 0.33)", "conduction_bottom_at": "zone-boundary point k = (0, 0, 0.5)", "least_direct_gap_eV": 1.32, "least_direct_gap_at": "near k = (0.12, 0.12, −0.42)", "band_gap_with_spin_orbit_eV": null, "sizes_of_the_largest_moments_within_atomic_spheres_μB": {"Ir": 0.81, "O": 0.32}}, "ground_state": {"method": "r²SCAN", "program": "The DFT code, and the DFT code for spin–orbit coupling, in r²SCAN's locally collinear form", "energy_above_hull_meV_per_atom": 29, "band_gap_eV": 0.25, "band_gap_with_spin_orbit_eV": 0.12, "magnetic_order": "antiferromagnetic"}, "notes_on_the_results": {"notes": ["HSE06 can hold up moments and open a false gap in a compound of a 4d or 5d metal that is really a metal, as many ruthenates and molybdates are.", "The remaining notes are on the crystal's structure and ground state.", "By the formula's charges, its Ir has four 5d electrons, and in an octahedron spin–orbit coupling usually leaves such an ion with no moment (J = 0). So the real crystal may well have no moments on Ir, and no order of them. In our tests K₂OsBr₆ and Ba₂YIrO₆ kept their moments even with the coupling, though both are really non-magnetic (Warzanowski et al., doi:10.1103/PhysRevB.108.125120, 2023; and Hammerath et al., arXiv:1707.06027, 2017).", "The two runs' gaps are 0.12 eV with the coupling and 0.26 eV without it. The gap with the coupling is given as it stands, so its difference from the ground state's own gap includes the change of PAW data. The spins' common axis was held where it started, and another may be lower in energy.", "With spin–orbit coupling, Ir's spin density can point many ways within each atom, and r²SCAN has no unique form for that. The run with it takes the locally collinear form, which follows the spin's direction at each point. The gap and Ir's spin can depend strongly on that choice, and on the code. The projected form, which is the DFT code's default and takes only the spin along one axis, tends to give narrower gaps, and the multicollinear form wider ones. None is known to be the most accurate."]}, "run_times": {"this_property": ["HSE06 single point with band energies, 4 runs (24 atoms, 24 k-points, spin-polarised): from 98 s (bands at 5 k-points) to 2.4 min (bands at 15 k-points) on 16 vCPUs, summing to 7.8 min."]}}